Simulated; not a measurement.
{"formula": "NH4Sn(HPO4)F", "space_group": "Pnma", "property": "phonon spectrum", "method": {"name": "harmonic phonons by finite displacements in r²SCAN+rVV10", "program": "Our DFT code for the forces and phonopy 4.13 for the interpolation, with our own scripts for the force constants and sums", "known_error": "In our tests of r²SCAN, 11 of 136 crystals with a measured structure had an imaginary mode, and in 7 crystals whose lowest mode was at 20i to 73i cm⁻¹, VASP's lay within 9 cm⁻¹ of it."}, "notes": ["The force constants are from frozen waves at 8 distinct wavevectors, on a superlattice that is at least 10 Å across.", "The LO–TO splitting is from Born charges and ε∞ found by perturbation theory in our DFT code with r²SCAN.", "The optical frequencies at Γ are without the shift of the longitudinal modes.", "The zone's boundary is listed only where a wave doubles the cell.", "The dispersion's lines are in the reciprocal axes of the conventional cell, and run from Γ up to the wave that doubles the primitive cell. A point with * is interpolated, which is least sure for the lowest branches, and can make a real mode imaginary. At ζ = 0 the longitudinal modes have their shift for that direction. Only the lowest and the highest modes are listed, and … stands for the rest.", "A negative frequency is an imaginary one.", "Wavevectors q are in the reciprocal axes of the conventional cell.", "The values leave out spin–orbit coupling.", "The remaining notes are on the crystal's structure and ground state.", "The gap in r²SCAN+rVV10 is typically 20 to 30% too narrow, by our tests."], "caution": "Some of these results are doubtful; see the notes after them.", "values": {"has_imaginary_modes": true, "most_imaginary_frequency_cm-1": -121, "most_imaginary_at": "q = (0, 0, 1/2)", "highest_frequency_cm-1": 3438, "optical_frequencies_at_gamma_cm-1": [-120, -120, -94, -94, 34, 35, 44, 48, 56, 65, 68, 77, 89, 94, 99, 100, 100, 101, 103, 103, 104, 107, 113, 114, 120, 154, 154, 157, 166, 170, 170, 172, 173, 190, 191, 195, 196, 198, 200, 203, 206, 206, 209, 222, 226, 232, 234, 239, 239, 239, 240, 242, 255, 273, 275, 283, 285, 319, 319, 323, 323, 339, 339, 379, 380, 394, 399, 416, 418, 426, 427, 430, 437, 438, 439, 447, 450, 516, 517, 522, 523, 526, 526, 536, 538, 593, 599, 600, 606, 842, 843, 847, 848, 904, 906, 923, 924, 982, 983, 1000, 1001, 1004, 1005, 1011, 1012, 1068, 1070, 1090, 1119, 1284, 1286, 1296, 1300, 1445, 1446, 1454, 1454, 1457, 1458, 1459, 1460, 1462, 1462, 1488, 1498, 1678, 1678, 1721, 1721, 1736, 1736, 1744, 1745, 2800, 2800, 2869, 2886, 3258, 3258, 3258, 3261, 3357, 3357, 3370, 3371, 3404, 3404, 3404, 3404, 3404, 3404, 3414, 3437], "highest_longitudinal_frequency_at_gamma_cm-1": 3438, "frequencies_at_zone_boundary_cm-1": {"q = (0, 0, 1/2)": [-121, -121, -94, -94, 19, 19, 28, 28, 37, 37, 44, 44, 66, 66, 87, 87, 96, 96, 101, 101, 102, 102, 102, 102, 109, 109, 118, 118, 154, 154, 162, 162, 170, 170, 174, 174, 190, 190, 197, 197, 199, 199, 204, 204, 212, 212, 229, 229, 232, 232, 240, 240, 241, 241, 252, 252, 274, 274, 288, 288, 319, 319, 324, 324, 340, 340, 379, 379, 397, 397, 417, 417, 427, 427, 438, 438, 441, 441, 456, 456, 516, 516, 522, 522, 526, 526, 538, 538, 599, 599, 606, 606, 842, 842, 848, 848, 905, 905, 924, 924, 982, 982, 1000, 1000, 1004, 1004, 1012, 1012, 1069, 1069, 1119, 1119, 1285, 1285, 1302, 1302, 1445, 1445, 1454, 1454, 1458, 1458, 1459, 1459, 1463, 1463, 1498, 1498, 1678, 1678, 1721, 1721, 1736, 1736, 1744, 1744, 2800, 2800, 2887, 2887, 3258, 3258, 3261, 3261, 3357, 3357, 3371, 3371, 3404, 3404, 3404, 3404, 3404, 3404, 3437, 3437], "q = (1/2, 0, 0)": [-108, -108, -104, -104, 44, 44, 45, 45, 46, 46, 55, 55, 64, 64, 81, 81, 100, 100, 103, 103, 104, 104, 112, 112, 113, 113, 113, 113, 157, 157, 160, 160, 161, 161, 168, 168, 192, 192, 197, 197, 206, 206, 206, 206, 211, 211, 218, 218, 236, 236, 236, 236, 238, 238, 250, 250, 289, 289, 290, 290, 317, 317, 327, 327, 339, 339, 379, 379, 410, 410, 413, 413, 426, 426, 428, 428, 434, 434, 447, 447, 521, 521, 521, 521, 538, 538, 547, 547, 590, 590, 600, 600, 845, 845, 846, 846, 914, 914, 916, 916, 999, 999, 1002, 1002, 1002, 1002, 1012, 1012, 1088, 1088, 1099, 1099, 1288, 1288, 1291, 1291, 1452, 1452, 1455, 1455, 1458, 1458, 1461, 1461, 1465, 1465, 1483, 1483, 1689, 1689, 1726, 1726, 1726, 1726, 1738, 1738, 2853, 2853, 2861, 2861, 3258, 3258, 3266, 3266, 3357, 3357, 3378, 3378, 3404, 3404, 3404, 3404, 3406, 3406, 3416, 3416], "q = (1/2, 0, 1/2)": [-108, -108, -104, -104, 44, 44, 46, 46, 47, 47, 52, 52, 63, 63, 81, 81, 100, 100, 104, 104, 105, 105, 112, 112, 112, 112, 113, 113, 157, 157, 160, 160, 162, 162, 168, 168, 192, 192, 197, 197, 204, 204, 206, 206, 213, 213, 217, 217, 236, 236, 236, 236, 237, 237, 250, 250, 289, 289, 290, 290, 317, 317, 326, 326, 338, 338, 379, 379, 410, 410, 413, 413, 426, 426, 428, 428, 434, 434, 447, 447, 521, 521, 521, 521, 540, 540, 544, 544, 591, 591, 600, 600, 845, 845, 846, 846, 914, 914, 916, 916, 1002, 1002, 1002, 1002, 1002, 1002, 1008, 1008, 1094, 1094, 1095, 1095, 1289, 1289, 1291, 1291, 1452, 1452, 1455, 1455, 1458, 1458, 1461, 1461, 1465, 1465, 1483, 1483, 1689, 1689, 1726, 1726, 1726, 1726, 1738, 1738, 2854, 2854, 2860, 2860, 3258, 3258, 3266, 3266, 3357, 3357, 3378, 3378, 3404, 3404, 3404, 3404, 3406, 3406, 3416, 3416], "q = (1/2, 1/2, 0)": [-86, -86, -86, -86, 62, 62, 62, 62, 71, 71, 71, 71, 81, 81, 81, 81, 104, 104, 104, 104, 109, 109, 109, 109, 159, 159, 159, 159, 166, 166, 166, 166, 170, 170, 170, 170, 188, 188, 188, 188, 198, 198, 198, 198, 205, 205, 205, 205, 250, 250, 250, 250, 261, 261, 261, 261, 280, 280, 280, 280, 319, 319, 319, 319, 359, 359, 359, 359, 409, 409, 409, 409, 434, 434, 434, 434, 455, 455, 455, 455, 523, 523, 523, 523, 537, 537, 537, 537, 586, 586, 586, 586, 854, 854, 854, 854, 912, 912, 912, 912, 984, 984, 984, 984, 1056, 1056, 1056, 1056, 1075, 1075, 1075, 1075, 1286, 1286, 1286, 1286, 1433, 1433, 1433, 1433, 1468, 1468, 1468, 1468, 1483, 1483, 1483, 1483, 1708, 1708, 1708, 1708, 1734, 1734, 1734, 1734, 2838, 2838, 2838, 2838, 3259, 3259, 3259, 3259, 3355, 3355, 3355, 3355, 3398, 3398, 3398, 3398, 3430, 3430, 3430, 3430], "q = (1/2, 1/2, 1/2)": [-86, -86, -86, -86, 62, 62, 62, 62, 72, 72, 72, 72, 80, 80, 80, 80, 106, 106, 106, 106, 107, 107, 107, 107, 160, 160, 160, 160, 165, 165, 165, 165, 171, 171, 171, 171, 188, 188, 188, 188, 198, 198, 198, 198, 205, 205, 205, 205, 250, 250, 250, 250, 261, 261, 261, 261, 280, 280, 280, 280, 319, 319, 319, 319, 359, 359, 359, 359, 409, 409, 409, 409, 434, 434, 434, 434, 455, 455, 455, 455, 523, 523, 523, 523, 537, 537, 537, 537, 586, 586, 586, 586, 854, 854, 854, 854, 912, 912, 912, 912, 984, 984, 984, 984, 1056, 1056, 1056, 1056, 1075, 1075, 1075, 1075, 1286, 1286, 1286, 1286, 1433, 1433, 1433, 1433, 1468, 1468, 1468, 1468, 1483, 1483, 1483, 1483, 1708, 1708, 1708, 1708, 1734, 1734, 1734, 1734, 2838, 2838, 2838, 2838, 3259, 3259, 3259, 3259, 3355, 3355, 3355, 3355, 3398, 3398, 3398, 3398, 3430, 3430, 3430, 3430], "q = (0, 1/2, 1/2)": [-85, -85, -82, -82, 59, 59, 62, 62, 70, 70, 73, 73, 75, 75, 91, 91, 96, 96, 104, 104, 112, 112, 121, 121, 160, 160, 162, 162, 165, 165, 168, 168, 178, 178, 183, 183, 193, 193, 195, 195, 197, 197, 201, 201, 209, 209, 224, 224, 235, 235, 246, 246, 260, 260, 263, 263, 268, 268, 270, 270, 312, 312, 313, 313, 360, 360, 361, 361, 394, 394, 423, 423, 426, 426, 427, 427, 450, 450, 479, 479, 518, 518, 522, 522, 534, 534, 538, 538, 577, 577, 598, 598, 850, 850, 854, 854, 903, 903, 922, 922, 975, 975, 986, 986, 1045, 1045, 1067, 1067, 1079, 1079, 1096, 1096, 1283, 1283, 1289, 1289, 1443, 1443, 1443, 1443, 1461, 1461, 1461, 1461, 1479, 1479, 1482, 1482, 1709, 1709, 1709, 1709, 1733, 1733, 1733, 1733, 2797, 2797, 2872, 2872, 3258, 3258, 3258, 3258, 3355, 3355, 3355, 3355, 3398, 3398, 3398, 3398, 3428, 3428, 3432, 3432], "q = (0, 1/2, 0)": [-84, -84, -81, -81, 59, 59, 66, 66, 67, 67, 71, 71, 81, 81, 90, 90, 91, 91, 109, 109, 110, 110, 121, 121, 160, 160, 161, 161, 166, 166, 166, 166, 179, 179, 182, 182, 193, 193, 194, 194, 196, 196, 204, 204, 208, 208, 224, 224, 236, 236, 244, 244, 262, 262, 264, 264, 268, 268, 270, 270, 312, 312, 313, 313, 360, 360, 360, 360, 394, 394, 423, 423, 425, 425, 427, 427, 450, 450, 479, 479, 518, 518, 522, 522, 534, 534, 538, 538, 577, 577, 598, 598, 850, 850, 854, 854, 903, 903, 922, 922, 975, 975, 986, 986, 1044, 1044, 1067, 1067, 1085, 1085, 1092, 1092, 1283, 1283, 1289, 1289, 1443, 1443, 1443, 1443, 1461, 1461, 1461, 1461, 1479, 1479, 1482, 1482, 1709, 1709, 1709, 1709, 1733, 1733, 1733, 1733, 2796, 2796, 2871, 2871, 3258, 3258, 3258, 3258, 3355, 3355, 3355, 3355, 3398, 3398, 3398, 3398, 3428, 3428, 3432, 3432]}, "dispersion_cm-1": {"(ζ, 0, 0)": {"ζ = 0": [-120, -120, -94, -94, 0, 0, 0, 34, 35, 44, 48, 56, 65, 68, 77, 89, 94, "…", 3404, 3404, 3404, 3404, 3414, 3437], "ζ = 1/4*": [-116, -116, -97, -97, 28, 32, 38, 39, 41, 43, 48, 48, 60, 73, 81, "…", 3404, 3404, 3405, 3414, 3426], "ζ = 1/2": [-108, -108, -104, -104, 44, 44, 45, 45, 46, 46, 55, 55, 64, 64, 81, 81, 100, 100, 103, 103, 104, 104, 112, 112, 113, 113, 113, 113, 157, 157, "…", 3357, 3357, 3378, 3378, 3404, 3404, 3404, 3404, 3406, 3406, 3416, 3416]}, "(0, ζ, 0)": {"ζ = 0": [-120, -120, -94, -46, 0, 0, 0, 34, 35, 44, 48, 56, 65, 68, 77, 89, 94, "…", 3404, 3404, 3404, 3414, 3417, 3437], "ζ = 1/4*": [-104, -103, -81, -62, 24, 34, 49, 56, 60, 63, 67, 72, 74, 75, 82, "…", 3403, 3419, 3423, 3425, 3431], "ζ = 1/2": [-84, -84, -81, -81, 59, 59, 66, 66, 67, 67, 71, 71, 81, 81, 90, 90, 91, 91, 109, 109, 110, 110, 121, 121, 160, 160, 161, 161, 166, 166, "…", 3355, 3355, 3398, 3398, 3398, 3398, 3428, 3428, 3432, 3432]}, "(0, 0, ζ)": {"ζ = 0": [-120, -120, -94, -94, 0, 0, 0, 34, 35, 44, 48, 56, 66, 68, 77, 89, 94, "…", 3404, 3404, 3404, 3404, 3437, 3438], "ζ = 1/4*": [-120, -120, -94, -94, 10, 15, 18, 27, 40, 40, 47, 51, 66, 66, 82, "…", 3404, 3404, 3404, 3437, 3438], "ζ = 3/8*": [-121, -120, -94, -94, 14, 22, 23, 27, 36, 42, 44, 46, 65, 66, 85, "…", 3404, 3404, 3404, 3404, 3437, 3437], "ζ = 1/2": [-121, -121, -94, -94, 19, 19, 28, 28, 37, 37, 44, 44, 66, 66, 87, 87, 96, 96, 101, 101, 102, 102, 103, 103, 109, 109, 118, 118, 154, 154, "…", 3371, 3371, 3404, 3404, 3404, 3404, 3404, 3404, 3437, 3437]}}, "density_of_states": {"bin_width_cm-1": 200, "percent_of_modes": [24, 17, 14, 0, 7, 5, 3, 8, 5, 0, 0, 0, 0, 0, 2, 0, 6, 4], "percent_imaginary": 2.6}, "mean_frequency_cm-1": null, "zero_point_energy_meV_per_atom": null, "vibrational_entropy_J_per_K_mol_atoms": null, "isochoric_heat_capacity_J_per_K_mol_atoms": null}, "structure": {"cell": {"a": 6.648, "b": 5.277, "c": 14.779}, "sites": [["N", "4c", 0.2024, 0.25, 0.0011], ["H", "4c", 0.0689, 0.25, 0.0365], ["H", "4c", 0.3202, 0.25, 0.0458], ["H", "4c", 0.4541, 0.25, 0.6685], ["H", "8d", 0.2116, 0.0903, 0.9619], ["Sn", "4c", 0.1491, 0.25, 0.2993], ["P", "4c", 0.1246, 0.25, 0.6617], ["O", "4c", 0.1377, 0.25, 0.7646], ["O", "4c", 0.3444, 0.25, 0.6211], ["O", "8d", 0.0186, 0.014, 0.6233], ["F", "4c", 0.3354, 0.25, 0.4105]], "relaxed_in": "r²SCAN+rVV10", "starting_structure": "a measured one from the Crystallography Open Database"}, "ground_state": {"method": "r²SCAN+rVV10", "program": "our DFT code", "energy_above_hull_meV_per_atom": 0, "magnetic_order": "none"}, "notes_on_the_results": {"notes": ["There are imaginary modes at 8 of the 8 wavevectors that were calculated. The lowest calculated mode is 121i cm⁻¹ at q = (0, 0, 1/2). It has 72% of its kinetic energy on H and 20% on N. H moves furthest. So the crystal would distort at 0 K, unless zero-point motion prevents it. Heat can make such a structure stable, which harmonic phonons can't show.", "The sums over the modes don't count as values, since they need every mode to be real. With every imaginary mode, which is 2.6% of all, taken as a real one of the same size, the sums over the zone give a mean frequency of 929 cm⁻¹, a zero-point energy of 172.8 meV per atom, and at 298 K an entropy of 16.1 and a heat capacity of 13.4 J/(K·mol of atoms). The lowest gap in the spectrum runs from 291 to 312 cm⁻¹."]}, "run_times": {"this_property": ["Our DFT code, r²SCAN+rVV10 single point, 203 runs: from 12 s (52 atoms, 48 k-points) to 80 s (104 atoms, 24 k-points) on 16 vCPUs, summing to 1.9 h.", "Our DFT code, r²SCAN DFPT permittivity and Born charges with their ground state (52 atoms, 24 k-points, further k-points of its own for the field's response): 49 s on 16 vCPUs (Intel Xeon).", "phonopy, phonon spectrum and thermal properties from given force constants (52 atoms): 38 s on 4 vCPUs (Intel Xeon).", "phonopy, phonon density of states from given force constants (52 atoms): 5 s on 4 vCPUs (Intel Xeon).", "phonopy, phonon dispersion from given force constants (52 atoms): 7 s on 4 vCPUs (Intel Xeon).", "Together these used 31 vCPU-hours."]}}